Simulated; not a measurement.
{"formula": "MnCu5", "space_group": "Cmmm", "property": "Bader charges", "method": {"name": "r²SCAN, with Bader's analysis of the density", "program": "our DFT code", "known_error": "In our tests on over 100 crystals, our DFT code's and VASP's mean charges of an element differed by 0.01 e in the median, and by about 0.3 e at most, in perchlorates, where our DFT code's match a calculation with all the electrons."}, "notes": ["Sites are numbered by element in the order of the structure's list, and are given only where an element's atoms differ by 0.05 e or more.", "A Bader charge is not an oxidation state: in a salt it's usually smaller, and in an alloy it also counts how the atoms share the space.", "Our own script averages the atoms' charges, and gives any maximum of the density on a bond between two like atoms of a non-metal or metalloid to those atoms.", "Electrons between the atoms, as in an electride, count as an atom's unless the density has a maximum there.", "The remaining notes are on the crystal's structure and ground state.", "A non-collinear magnetic order, of which none was calculated, may be lower.", "r²SCAN can give a metal moments that are too large, or that the real one lacks, and can choose the wrong order."], "structure": {"cell": {"a": 3.653, "b": 10.893, "c": 3.624}, "sites": [["Mn", "2a", 0, 0, 0], ["Cu", "2c", 0.5, 0, 0.5], ["Cu", "4i", 0, 0.3315, 0], ["Cu", "4j", 0, 0.1695, 0.5]], "relaxed_in": "r²SCAN", "starting_structure": "a calculated one from the Alexandria database"}, "values": {"mean_charges_e": {"Mn": 0.7, "Cu": -0.14}, "charges_of_unlike_sites_e": {"Cu1": -0.22, "Cu2": -0.12, "Cu3": -0.12}, "mean_basin_volumes_Å3": {"Mn": 11.1, "Cu": 12.2}}, "ground_state": {"method": "r²SCAN", "program": "our DFT code", "energy_above_hull_meV_per_atom": 25, "magnetic_order": "ferromagnetic"}, "run_times": {"this_property": ["Our DFT code, r²SCAN single point with Bader charges (6 atoms, 1,536 k-points, spin-polarised): 40 s on 16 vCPUs (AMD EPYC)."]}}